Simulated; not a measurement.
{"formula": "C2H7N4NaO2", "space_group": "Pnma", "property": "phonon spectrum", "method": {"name": "harmonic phonons by finite displacements in r²SCAN+rVV10", "program": "Our DFT code for the forces and phonopy 4.13 for the interpolation, with our own scripts for the force constants and sums", "known_error": "In our tests of r²SCAN, 11 of 136 crystals with a measured structure had an imaginary mode, and in 7 crystals whose lowest mode was at 20i to 73i cm⁻¹, VASP's lay within 9 cm⁻¹ of it."}, "notes": ["The force constants are from frozen waves at 8 distinct wavevectors, on a superlattice that is at least 13 Å across.", "The LO–TO splitting is from Born charges and ε∞ found by perturbation theory in our DFT code with r²SCAN.", "The optical frequencies at Γ are without the shift of the longitudinal modes.", "The zone's boundary is listed only where a wave doubles the cell.", "The dispersion's lines are in the reciprocal axes of the conventional cell, and run from Γ up to the wave that doubles the primitive cell. A point with * is interpolated, which is least sure for the lowest branches, and can make a real mode imaginary. At ζ = 0 the longitudinal modes have their shift for that direction. Only the lowest and the highest modes are listed, and … stands for the rest.", "A negative frequency is an imaginary one.", "Wavevectors q are in the reciprocal axes of the conventional cell.", "The remaining notes are on the crystal's structure and ground state.", "The gap in r²SCAN+rVV10 is typically 20 to 30% too narrow, by our tests."], "caution": "Some of these results are doubtful; see the notes after them.", "values": {"has_imaginary_modes": true, "most_imaginary_frequency_cm-1": -99, "most_imaginary_at": "q = (0, 0, 1/2)", "highest_frequency_cm-1": 3593, "optical_frequencies_at_gamma_cm-1": [-99, -97, -83, -78, 44, 65, 79, 87, 91, 96, 96, 99, 104, 109, 109, 113, 115, 117, 118, 121, 123, 128, 128, 130, 134, 134, 143, 145, 145, 146, 156, 157, 161, 169, 172, 172, 174, 183, 191, 194, 196, 198, 200, 200, 204, 205, 206, 207, 216, 226, 227, 230, 231, 235, 249, 253, 259, 279, 279, 290, 293, 304, 307, 307, 311, 380, 384, 385, 386, 569, 569, 586, 586, 636, 637, 645, 651, 660, 660, 667, 683, 694, 695, 700, 704, 711, 711, 714, 714, 715, 725, 729, 732, 735, 735, 735, 740, 761, 762, 763, 763, 764, 771, 809, 818, 1007, 1010, 1018, 1019, 1047, 1047, 1050, 1050, 1061, 1061, 1062, 1063, 1095, 1095, 1096, 1096, 1127, 1128, 1135, 1136, 1153, 1155, 1155, 1157, 1234, 1235, 1237, 1237, 1379, 1380, 1395, 1396, 1399, 1401, 1402, 1403, 1453, 1453, 1457, 1459, 1477, 1478, 1483, 1486, 1508, 1508, 1511, 1513, 1631, 1631, 1638, 1639, 1700, 1700, 1710, 1714, 3056, 3056, 3056, 3056, 3125, 3125, 3126, 3126, 3144, 3145, 3146, 3146, 3402, 3402, 3407, 3407, 3445, 3449, 3454, 3456, 3494, 3494, 3499, 3499, 3534, 3541, 3548, 3578], "highest_longitudinal_frequency_at_gamma_cm-1": 3593, "frequencies_at_zone_boundary_cm-1": {"q = (0, 0, 1/2)": [-99, -99, -80, -80, 28, 28, 46, 46, 80, 80, 88, 88, 88, 88, 100, 100, 103, 103, 115, 115, 118, 118, 122, 122, 128, 128, 130, 130, 140, 140, 140, 140, 149, 149, 165, 165, 169, 169, 174, 174, 187, 187, 195, 195, 200, 200, 202, 202, 206, 206, 221, 221, 227, 227, 230, 230, 245, 245, 257, 257, 279, 279, 292, 292, 306, 306, 310, 310, 383, 383, 385, 385, 569, 569, 586, 586, 637, 637, 648, 648, 664, 664, 686, 686, 697, 697, 704, 704, 711, 711, 715, 715, 718, 718, 731, 731, 735, 735, 738, 738, 762, 762, 763, 763, 767, 767, 817, 817, 1009, 1009, 1018, 1018, 1047, 1047, 1050, 1050, 1061, 1061, 1063, 1063, 1095, 1095, 1096, 1096, 1128, 1128, 1136, 1136, 1154, 1154, 1157, 1157, 1234, 1234, 1237, 1237, 1380, 1380, 1396, 1396, 1400, 1400, 1403, 1403, 1452, 1452, 1458, 1458, 1477, 1477, 1485, 1485, 1508, 1508, 1512, 1512, 1631, 1631, 1638, 1638, 1700, 1700, 1712, 1712, 3056, 3056, 3056, 3056, 3125, 3125, 3126, 3126, 3144, 3144, 3146, 3146, 3402, 3402, 3407, 3407, 3451, 3451, 3456, 3456, 3494, 3494, 3499, 3499, 3537, 3537, 3586, 3586], "q = (1/2, 0, 1/2)": [-96, -96, -84, -84, 66, 66, 68, 68, 74, 74, 93, 93, 96, 96, 107, 107, 108, 108, 115, 115, 117, 117, 123, 123, 124, 124, 127, 127, 135, 135, 137, 137, 146, 146, 151, 151, 176, 176, 182, 182, 183, 183, 189, 189, 211, 211, 211, 211, 212, 212, 216, 216, 225, 225, 233, 233, 256, 256, 256, 256, 274, 274, 274, 274, 310, 310, 310, 310, 381, 381, 382, 382, 577, 577, 578, 578, 646, 646, 654, 654, 658, 658, 662, 662, 705, 705, 705, 705, 719, 719, 724, 724, 729, 729, 734, 734, 736, 736, 738, 738, 761, 761, 762, 762, 781, 781, 787, 787, 1008, 1008, 1020, 1020, 1048, 1048, 1049, 1049, 1061, 1061, 1062, 1062, 1095, 1095, 1095, 1095, 1129, 1129, 1136, 1136, 1154, 1154, 1156, 1156, 1235, 1235, 1238, 1238, 1381, 1381, 1391, 1391, 1397, 1397, 1402, 1402, 1453, 1453, 1458, 1458, 1479, 1479, 1485, 1485, 1511, 1511, 1511, 1511, 1634, 1634, 1635, 1635, 1705, 1705, 1707, 1707, 3056, 3056, 3057, 3057, 3125, 3125, 3125, 3125, 3145, 3145, 3146, 3146, 3404, 3404, 3404, 3404, 3451, 3451, 3454, 3454, 3496, 3496, 3496, 3496, 3541, 3541, 3554, 3554], "q = (1/2, 0, 0)": [-96, -96, -86, -86, 66, 66, 76, 76, 80, 80, 93, 93, 95, 95, 105, 105, 110, 110, 112, 112, 116, 116, 116, 116, 124, 124, 128, 128, 136, 136, 139, 139, 146, 146, 147, 147, 175, 175, 183, 183, 184, 184, 190, 190, 211, 211, 211, 211, 214, 214, 216, 216, 222, 222, 234, 234, 253, 253, 260, 260, 271, 271, 276, 276, 307, 307, 312, 312, 380, 380, 382, 382, 577, 577, 578, 578, 646, 646, 655, 655, 658, 658, 662, 662, 704, 704, 705, 705, 719, 719, 724, 724, 729, 729, 733, 733, 737, 737, 738, 738, 761, 761, 762, 762, 781, 781, 787, 787, 1008, 1008, 1020, 1020, 1048, 1048, 1049, 1049, 1061, 1061, 1062, 1062, 1095, 1095, 1096, 1096, 1129, 1129, 1136, 1136, 1154, 1154, 1156, 1156, 1235, 1235, 1238, 1238, 1381, 1381, 1391, 1391, 1397, 1397, 1402, 1402, 1452, 1452, 1458, 1458, 1479, 1479, 1485, 1485, 1510, 1510, 1512, 1512, 1634, 1634, 1635, 1635, 1705, 1705, 1707, 1707, 3056, 3056, 3057, 3057, 3125, 3125, 3125, 3125, 3145, 3145, 3146, 3146, 3404, 3404, 3404, 3404, 3450, 3450, 3454, 3454, 3496, 3496, 3497, 3497, 3539, 3539, 3555, 3555], "q = (1/2, 1/2, 1/2)": [-88, -88, -88, -88, 82, 82, 82, 82, 90, 90, 90, 90, 100, 100, 100, 100, 112, 112, 112, 112, 125, 125, 125, 125, 130, 130, 130, 130, 138, 138, 138, 138, 147, 147, 147, 147, 180, 180, 180, 180, 184, 184, 184, 184, 199, 199, 199, 199, 213, 213, 213, 213, 228, 228, 228, 228, 263, 263, 263, 263, 269, 269, 269, 269, 311, 311, 311, 311, 381, 381, 381, 381, 591, 591, 591, 591, 638, 638, 638, 638, 662, 662, 662, 662, 700, 700, 700, 700, 724, 724, 724, 724, 727, 727, 727, 727, 737, 737, 737, 737, 762, 762, 762, 762, 781, 781, 781, 781, 1013, 1013, 1013, 1013, 1050, 1050, 1050, 1050, 1061, 1061, 1061, 1061, 1095, 1095, 1095, 1095, 1132, 1132, 1132, 1132, 1154, 1154, 1154, 1154, 1236, 1236, 1236, 1236, 1385, 1385, 1385, 1385, 1399, 1399, 1399, 1399, 1457, 1457, 1457, 1457, 1482, 1482, 1482, 1482, 1510, 1510, 1510, 1510, 1638, 1638, 1638, 1638, 1702, 1702, 1702, 1702, 3056, 3056, 3056, 3056, 3125, 3125, 3125, 3125, 3145, 3145, 3145, 3145, 3410, 3410, 3410, 3410, 3447, 3447, 3447, 3447, 3499, 3499, 3499, 3499, 3544, 3544, 3544, 3544], "q = (1/2, 1/2, 0)": [-88, -88, -88, -88, 84, 84, 84, 84, 91, 91, 91, 91, 103, 103, 103, 103, 114, 114, 114, 114, 120, 120, 120, 120, 127, 127, 127, 127, 137, 137, 137, 137, 147, 147, 147, 147, 181, 181, 181, 181, 185, 185, 185, 185, 200, 200, 200, 200, 214, 214, 214, 214, 227, 227, 227, 227, 264, 264, 264, 264, 269, 269, 269, 269, 310, 310, 310, 310, 381, 381, 381, 381, 591, 591, 591, 591, 638, 638, 638, 638, 662, 662, 662, 662, 700, 700, 700, 700, 723, 723, 723, 723, 728, 728, 728, 728, 737, 737, 737, 737, 762, 762, 762, 762, 781, 781, 781, 781, 1013, 1013, 1013, 1013, 1050, 1050, 1050, 1050, 1061, 1061, 1061, 1061, 1095, 1095, 1095, 1095, 1132, 1132, 1132, 1132, 1154, 1154, 1154, 1154, 1236, 1236, 1236, 1236, 1385, 1385, 1385, 1385, 1399, 1399, 1399, 1399, 1457, 1457, 1457, 1457, 1482, 1482, 1482, 1482, 1510, 1510, 1510, 1510, 1638, 1638, 1638, 1638, 1702, 1702, 1702, 1702, 3056, 3056, 3056, 3056, 3125, 3125, 3125, 3125, 3145, 3145, 3145, 3145, 3410, 3410, 3410, 3410, 3447, 3447, 3447, 3447, 3499, 3499, 3499, 3499, 3544, 3544, 3544, 3544], "q = (0, 1/2, 0)": [-87, -87, -84, -84, 57, 57, 61, 61, 82, 82, 90, 90, 95, 95, 96, 96, 110, 110, 114, 114, 120, 120, 122, 122, 134, 134, 135, 135, 140, 140, 144, 144, 154, 154, 156, 156, 165, 165, 173, 173, 177, 177, 194, 194, 205, 205, 206, 206, 215, 215, 222, 222, 223, 223, 224, 224, 243, 243, 251, 251, 269, 269, 294, 294, 306, 306, 313, 313, 382, 382, 384, 384, 576, 576, 610, 610, 630, 630, 648, 648, 649, 649, 664, 664, 696, 696, 696, 696, 712, 712, 712, 712, 722, 722, 728, 728, 735, 735, 739, 739, 762, 762, 762, 762, 764, 764, 812, 812, 1012, 1012, 1014, 1014, 1049, 1049, 1049, 1049, 1061, 1061, 1062, 1062, 1095, 1095, 1096, 1096, 1131, 1131, 1132, 1132, 1154, 1154, 1155, 1155, 1235, 1235, 1236, 1236, 1387, 1387, 1388, 1388, 1400, 1400, 1400, 1400, 1456, 1456, 1457, 1457, 1480, 1480, 1481, 1481, 1509, 1509, 1510, 1510, 1633, 1633, 1646, 1646, 1697, 1697, 1708, 1708, 3056, 3056, 3056, 3056, 3125, 3125, 3125, 3125, 3145, 3145, 3145, 3145, 3405, 3405, 3418, 3418, 3445, 3445, 3449, 3449, 3495, 3495, 3506, 3506, 3534, 3534, 3556, 3556], "q = (0, 1/2, 1/2)": [-87, -87, -85, -85, 66, 66, 67, 67, 80, 80, 82, 82, 94, 94, 106, 106, 114, 114, 118, 118, 119, 119, 125, 125, 126, 126, 132, 132, 139, 139, 141, 141, 150, 150, 156, 156, 160, 160, 172, 172, 182, 182, 193, 193, 204, 204, 211, 211, 214, 214, 222, 222, 224, 224, 224, 224, 243, 243, 253, 253, 269, 269, 295, 295, 306, 306, 313, 313, 383, 383, 384, 384, 576, 576, 615, 615, 631, 631, 647, 647, 649, 649, 665, 665, 696, 696, 696, 696, 712, 712, 712, 712, 723, 723, 728, 728, 735, 735, 739, 739, 762, 762, 763, 763, 764, 764, 812, 812, 1012, 1012, 1014, 1014, 1049, 1049, 1049, 1049, 1061, 1061, 1062, 1062, 1095, 1095, 1096, 1096, 1131, 1131, 1132, 1132, 1154, 1154, 1155, 1155, 1236, 1236, 1236, 1236, 1387, 1387, 1388, 1388, 1400, 1400, 1400, 1400, 1456, 1456, 1457, 1457, 1480, 1480, 1481, 1481, 1509, 1509, 1510, 1510, 1633, 1633, 1645, 1645, 1697, 1697, 1707, 1707, 3056, 3056, 3056, 3056, 3125, 3125, 3125, 3125, 3145, 3145, 3145, 3145, 3405, 3405, 3417, 3417, 3446, 3446, 3448, 3448, 3495, 3495, 3505, 3505, 3533, 3533, 3562, 3562]}, "dispersion_cm-1": {"(ζ, 0, 0)": {"ζ = 0": [-99, -97, -83, -78, 0, 0, 0, 44, 65, 79, 87, 91, 96, 96, 99, 104, 109, "…", 3499, 3534, 3548, 3555, 3578], "ζ = 1/4*": [-98, -96, -84, -81, 32, 42, 55, 64, 78, 81, 89, 92, 100, 100, 101, "…", 3498, 3535, 3545, 3553, 3567], "ζ = 1/2": [-96, -96, -86, -86, 66, 66, 76, 76, 80, 80, 93, 93, 95, 95, 105, 105, 110, 110, 112, 112, 116, 116, 116, 116, 124, 124, 128, 128, 136, 136, "…", 3454, 3454, 3496, 3496, 3497, 3497, 3539, 3539, 3555, 3555]}, "(0, ζ, 0)": {"ζ = 0": [-99, -97, -83, -78, 0, 0, 0, 44, 65, 79, 87, 91, 96, 96, 99, 104, 109, "…", 3509, 3534, 3541, 3548, 3578], "ζ = 1/4*": [-95, -92, -83, -79, 26, 32, 55, 70, 71, 83, 86, 88, 88, 95, 97, "…", 3508, 3533, 3538, 3550, 3569], "ζ = 1/2": [-87, -87, -84, -84, 57, 57, 61, 61, 82, 82, 90, 90, 95, 95, 97, 97, 111, 111, 114, 114, 120, 120, 122, 122, 134, 134, 135, 135, 140, 140, "…", 3449, 3449, 3495, 3495, 3506, 3506, 3534, 3534, 3556, 3556]}, "(0, 0, ζ)": {"ζ = 0": [-99, -97, -83, -78, 0, 0, 0, 44, 65, 79, 87, 91, 96, 96, 99, 104, 109, "…", 3499, 3534, 3541, 3578, 3593], "ζ = 1/4*": [-100, -98, -82, -79, 14, 24, 39, 42, 61, 83, 86, 91, 92, 98, 100, "…", 3499, 3534, 3540, 3581, 3591], "ζ = 3/8*": [-100, -99, -81, -79, 21, 34, 36, 54, 62, 86, 86, 90, 90, 97, 100, "…", 3499, 3535, 3538, 3583, 3589], "ζ = 1/2": [-99, -99, -80, -80, 28, 28, 46, 46, 80, 80, 88, 88, 88, 88, 100, 100, 103, 103, 115, 115, 118, 118, 122, 122, 127, 127, 130, 130, 140, 140, "…", 3456, 3456, 3494, 3494, 3499, 3499, 3537, 3537, 3586, 3586]}}, "density_of_states": {"bin_width_cm-1": 200, "percent_of_modes": [21, 14, 2, 16, 1, 12, 5, 7, 4, 0, 0, 0, 0, 0, 0, 6, 0, 8], "percent_imaginary": 2.1}, "mean_frequency_cm-1": null, "zero_point_energy_meV_per_atom": null, "vibrational_entropy_J_per_K_mol_atoms": null, "isochoric_heat_capacity_J_per_K_mol_atoms": null}, "structure": {"cell": {"a": 6.833, "b": 6.748, "c": 12.01}, "sites": [["Na", "4c", 0.1331, 0.25, 0.2241], ["C", "4c", 0.1182, 0.25, 0.518], ["C", "4c", 0.3339, 0.25, 0.5282], ["O", "8d", 0.1263, 0.5098, 0.7796], ["N", "4c", 0.0169, 0.25, 0.4228], ["N", "4c", 0.3163, 0.25, 0.938], ["N", "4c", 0.3284, 0.25, 0.0469], ["N", "4c", 0.4974, 0.25, 0.8946], ["H", "4c", 0.3751, 0.25, 0.6157], ["H", "8d", 0.0777, 0.0789, 0.7212], ["H", "8d", 0.1028, 0.6197, -0.0115], ["H", "8d", 0.1755, 0.0778, 0.8379]], "relaxed_in": "r²SCAN+rVV10", "starting_structure": "a measured one from the Crystallography Open Database"}, "ground_state": {"method": "r²SCAN+rVV10", "program": "our DFT code", "energy_above_hull_meV_per_atom": 155, "magnetic_order": "none"}, "notes_on_the_results": {"notes": ["There are imaginary modes at 8 of the 8 wavevectors that were calculated. The lowest calculated mode is 99i cm⁻¹ at q = (0, 0, 1/2). It has 95% of its kinetic energy on H. H moves furthest. So the crystal would distort at 0 K, unless zero-point motion prevents it. Heat can make such a structure stable, which harmonic phonons can't show.", "The sums over the modes don't count as values, since they need every mode to be real. With every imaginary mode, which is 2.1% of all, taken as a real one of the same size, the sums over the zone give a mean frequency of 1064 cm⁻¹, a zero-point energy of 197.9 meV per atom, and at 298 K an entropy of 13.0 and a heat capacity of 11.3 J/(K·mol of atoms). The lowest gap in the spectrum runs from 296 to 304 cm⁻¹.", "The remaining notes are on the crystal's structure and ground state.", "Its volume ends 7% smaller than in the measured structure from which it began. The calculation leaves out thermal and zero-point expansion."]}, "run_times": {"this_property": ["Our DFT code, r²SCAN+rVV10 single point, 237 runs: from 10 s (64 atoms, 32 k-points) to 86 s (128 atoms, 16 k-points) on 16 vCPUs, summing to 2.3 h.", "Our DFT code, r²SCAN DFPT permittivity and Born charges with their ground state (64 atoms, 18 k-points, further k-points of its own for the field's response): 24 s on 16 vCPUs (Intel Xeon).", "phonopy, phonon spectrum and thermal properties from given force constants (64 atoms): 53 s on 4 vCPUs (Intel Xeon).", "phonopy, phonon density of states from given force constants (64 atoms): 5 s on 4 vCPUs (Intel Xeon).", "phonopy, phonon dispersion from given force constants (64 atoms): 4 s on 4 vCPUs (Intel Xeon).", "Together these used 37 vCPU-hours."]}}